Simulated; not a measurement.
{"step": "NH3* + F* → NH2* + HF*", "face": "HfSi(210)", "about": "Part of a network of reactions for the thermal atomic layer deposition of HfSi on itself. The slab was cut from the crystal at rev-vdW-DF2's lattice (a = 6.878, b = 3.778, c = 5.234 Å), and is 6.0 Å thick, with its lowest 42% of atoms held and Si outermost. In rev-vdW-DF2 it had the lowest surface energy of 39 endings of 9 low-index faces that aren't polar, each in its smallest cell, at chemical potentials midway between those of the film's equilibria with its two neighbouring solids. In rev-vdW-DF2's tests of this slab with Cl, CO and an adatom, a finer k-mesh than the energies' moved an energy of adsorption by up to 0.004 eV (0.2%), a wider cell (where the site was the same) by 0.009 eV (0.5%), and more held layers by 0.07 eV (4.1%), where the percentages are of those energies' mean size.", "method": "Plane-wave PAW DFT in our DFT code. rev-vdW-DF2 made the structures and vibrations, from starts that learned potentials proposed, and r²SCAN+rVV10, optB88-vdW and RPBE are single points on those structures. optB88-vdW is close kin to rev-vdW-DF2, so their agreement shows little, and RPBE has no dispersion, so it binds large fragments too weakly. A star marks what is adsorbed. Each fragment is alone in its cell on a clean face, where a film that grows is crowded and rough. Energies are electronic, with no zero-point energy unless they say so. The slab is Hf24Si24, with its lowest 20 atoms held, in a cell of 1.07 nm² by 22.5 Å, with a dipole correction. Its k-mesh is 2×2 shifted for structures and 3×3 for energies, which are extrapolated from a Gaussian smearing of 0.2 eV. Each energy had a search for lower electronic states. rev-vdW-DF2's also tested for a magnet, and the other methods have spin only where it found one. Wavenumbers are with the slab held still, so by the reduced mass the stretch of a bond to one of its atoms is too low, by up to about half where that atom is much the lighter. Reactants and products are each at their lowest found, and apart, from runs that aren't among those timed here. Atoms count as bonded within 1.22 times the sum of their covalent radii plus 0.1 Å, and hollows of different stacking aren't told apart.", "search": "The learned potential PET-MAD began 18 scans and 40 guesses with the bonds half made, and refined the lowest, which it also tried at 24 other places. Another learned potential climbed from 32 copies of the lowest tops. DFT tried 4 of the lowest paths, and a lower one may exist. Moves between sites and conformers are taken to be faster than the step. One calculator jumped between all these structures, which is the likely cause of any warning on its trajectory's energy.", "known_errors": ["Against 15 barriers of small molecules on Ru, Rh, Ir and NiAl, derived from measurements (three are those of functionals that match molecular beams, one of them RPBE), the mean absolute error was 0.41 eV (46% of the mean size) in rev-vdW-DF2, 0.50 (55%) in r²SCAN+rVV10, 0.35 (39%) in optB88-vdW and 0.16 (18%) in RPBE. On average rev-vdW-DF2 put the 7 from the gas 0.56 eV (77%) too low, the 5 splittings on the surface 0.29 eV (31%) too low and the 3 recombinations 0.28 eV (22%) too high. In rev-vdW-DF2, 29 differences between them of over 0.2 eV (0.87 on average) were 58% off, and 86% had the right sign. So rev-vdW-DF2 missed our pass mark (0.2 eV and 25%, with differences under 50% off and 85% right in sign). RPBE met it. Trends between faces are barely tested. No measured case had a halogen, a precursor or a large ligand, or was on Mo or a silicide.", "A random 162 steps were searched again on PET-MAD alone, about three times as hard and from another seed. In rev-vdW-DF2 its top was over 0.1 eV lower (about 14% of a typical barrier) in 24, and that much higher in 11. Only 10 of the lower ones were converged saddles that lead to the products, and those were at most 0.5 eV lower.", "As a test of the program alone, VASP made r²SCAN+rVV10 single points on the same structures for 1099 steps of smaller fragments without spin. Its barriers differed from our DFT code's by a mean 0.004 eV (0.6% of their mean size), and by at most 0.03."], "outcome": "The top is a saddle that was converged on DFT's forces, with a negative curvature along its mode. DFT relaxations from its two sides gave the structures before and after it. Those could stop at 0.05 eV/Å, so either may be a shelf and no true minimum.", "top_above_the_reactants_eV": {"rev-vdW-DF2": 1.84, "r²SCAN+rVV10": 1.93, "optB88-vdW": 1.92, "RPBE": 2.1, "range": "0.26 eV, 13% of their mean size (0.09 eV without RPBE)"}, "reaction_energy_eV": {"rev-vdW-DF2": 1.59, "r²SCAN+rVV10": 1.67, "optB88-vdW": 1.67, "RPBE": 1.81, "range": "0.22 eV, 13% of their mean size (0.08 eV without RPBE)", "signs": "agree"}, "rates": {"about": "By transition-state theory, at kT/h over the highest in free energy of the top and the two sides, with no tunnelling, diffusion or count of equivalent paths. Where two fragments meet, a constant is per site, and is to be multiplied by both coverages. The adsorbate's atoms vibrate harmonically on a rigid slab, with imaginary modes and those under 50 cm⁻¹ raised to that, which understates the entropy of what is loosely bound.", "°C": [200, 300, 400], "forward": {"rev-vdW-DF2_zero_point_change_to_the_top_eV": -0.09, "rev-vdW-DF2_prefactor_over_the_top_at_300_°C_per_s": "4.4e+11", "log10_rate_constant_per_s": {"rev-vdW-DF2": [-7.1, -3.8, -1.5], "r²SCAN+rVV10": [-8.0, -4.6, -2.2], "optB88-vdW": [-7.9, -4.5, -2.1], "RPBE": [-9.8, -6.0, -3.4], "range": [2.7, 2.2, 1.9], "range_without_RPBE": [0.9, 0.8, 0.7]}}, "backward": {"rev-vdW-DF2_zero_point_change_to_the_top_eV": 0.01, "rev-vdW-DF2_prefactor_over_the_top_at_300_°C_per_s": "4.0e+12", "log10_rate_constant_per_s": {"rev-vdW-DF2": [9.8, 10.3, 10.6], "r²SCAN+rVV10": [9.6, 10.2, 10.5], "optB88-vdW": [9.8, 10.3, 10.7], "RPBE": [9.4, 10.0, 10.4], "range": [0.4, 0.3, 0.3], "range_without_RPBE": [0.2, 0.1, 0.2]}}}, "in_rev-vdW-DF2": {"apart": {"NH3*": "N to 1 Hf", "F*": "F to 1 Hf", "HF*": "F to 1 Hf", "NH2*": "N to 2 Hf"}, "along_the_path": {"before": {"eV_against_the_top_on_the_structures_mesh": -1.65, "parting_N1–H2_Å": 1.03, "forming_H2–F5_Å": 1.93, "bonded": "N to 1 Hf; F to 1 Hf"}, "top": {"eV_against_the_top_on_the_structures_mesh": 0.0, "parting_N1–H2_Å": 2.08, "forming_H2–F5_Å": 0.98, "bonded": "N to 2 Hf; F to 1 Hf"}, "after": {"eV_against_the_top_on_the_structures_mesh": -0.13, "parting_N1–H2_Å": 3.27, "forming_H2–F5_Å": 1.0, "bonded": "N to 2 Hf; F to 1 Hf"}}, "at_the_top": {"bonds_to_the_slab_Å": {"N1–Hf(s)": [2.35, 2.37], "F5–Hf(s)": [2.37]}, "own_bonds_Å": {"N1–H3": 1.03, "N1–H4": 1.03, "H2–F5": 0.98}, "bader_charge_e": -0.71, "bader_charges_e": {"N1": -1.31, "H2": 0.67, "H3": 0.34, "H4": 0.34, "F5": -0.76}, "work_function_eV": {"clean": 4.4, "with_it": 4.14}, "d_band_centre_of_the_bonded_atoms_when_clean_eV": 1.4, "largest_move_of_a_slab_atom_Å": 0.27, "wavenumbers_cm-1": "185i 126 171 214 225 297 411 592 678 763 869 1486 3064 3288 3386", "structure_Å": "N1 0.00 0.00 1.16; H2 0.75 -1.87 1.65; H3 0.35 0.63 1.89; H4 -0.65 -0.66 1.60; F5 0.54 -2.80 1.87; Hf(s) 1.36 -0.29 -0.73; Hf(s) -1.50 1.05 -0.35; Hf(s) 0.77 -3.57 -0.36"}}, "run_times": ["a search for a fragment's poses with the learned potential PET-MAD (52 atoms): 248 s on 16 vCPUs (Intel Xeon).", "a search for a step's saddles with the learned potential PET-MAD (53 atoms): 664 s on 16 vCPUs (AMD EPYC).", "rev-vdW-DF2 search for a saddle and its ends in our DFT code, with the learned potential PET-MAD choosing the steps, 2 runs (53 atoms): 326 to 612 s each on 16 vCPUs (AMD EPYC, Intel Xeon).", "rev-vdW-DF2 relaxation of a slab in our DFT code (48 atoms): 69 s on 16 vCPUs (Intel Xeon).", "rev-vdW-DF2 single point on a slab in our DFT code, with a search for lower electronic states, 3 runs (48 to 53 atoms): 25 to 514 s each on 16 vCPUs (Intel Xeon).", "r²SCAN+rVV10 single point on a slab in our DFT code, with a search for lower electronic states, 2 runs (48 to 53 atoms): 89 to 90 s each on 16 vCPUs (AMD EPYC).", "optB88-vdW single point on a slab in our DFT code, with a search for lower electronic states, 2 runs (48 to 53 atoms): 50 to 120 s each on 16 vCPUs (AMD EPYC, Intel Xeon).", "RPBE single point on a slab in our DFT code, with a search for lower electronic states, 2 runs (48 to 53 atoms): 24 to 38 s each on 16 vCPUs (AMD EPYC).", "searches for saddles and their ends with a learned potential, and not DFT (53 atoms): 29 s on one shared H100.", "rev-vdW-DF2 force constants of an adsorbate by finite differences in our DFT code (53 atoms): 726 s on 16 vCPUs (Intel Xeon)."]}